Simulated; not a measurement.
{"formula": "ScHf2Co", "space_group": "Cmcm", "property": "relaxed structure and formation energy", "method": {"name": "r²SCAN", "program": "dft", "known_error": "On alloys and other crystals with few anions or none in our tests, it missed measured formation enthalpies by 0.05 eV per atom and volumes by 1.5% on average. Its competing phases and elements may have used any of our builds. Put on one zero, their energies agreed within 0.13 meV per atom in nine of ten, but about one magnetic run in fifty ended in another state."}, "notes": ["A learned potential took the relaxation's first steps, and DFT finished it. No distortion of lower symmetry was looked for, except any that an order of spins or orbitals brings, so the crystal may be unstable against one.", "The values with spin–orbit coupling rest on a further run, with no atom moved and the spins started along c. All the others leave it out.", "The hull is built from a list of measured and predicted phases of these elements, in the same method. Most of those were relaxed by a learned potential and then loosely by DFT, which in a few left the potential's cell as it was.", "In our tests the cohesive energies of 22 transition metals missed by 0.4 eV per atom on average, and a compound carries its elements' errors in proportion.", "The states at the Fermi level are averaged over about 0.1 eV.", "The formation energy is relative to hcp Sc (ferromagnetic in r²SCAN, unlike the real metal; the moments lower that metal by about 40 meV per Sc atom), hcp Hf and ferromagnetic fcc Co (lower in r²SCAN than its usual form).", "Our list of phases has no other structure of this formula, so none was compared.", "r²SCAN puts the magnetic metals Cr, Fe and Co too low in energy beside many of their compounds, so one that has been made can seem unstable, most of all where that element is among its competing phases. In our tests, the formation energies of CoSb, Co₂P, Zr₂Co, HfCo₂, FeGe, FeSi and Cr₃Si lay about 0.1 to 0.2 eV per atom above measured ones, but those of Pt's alloys with Cr or Fe (CrPt₃, FePt, FePt₃ and Fe₃Pt) lay about as far below."], "caution": "Some of these results are doubtful; see the notes after them.", "structure": {"cell": {"a": 4.321, "b": 10.669, "c": 6.797}, "sites": [["Sc", "4c", 0, 0.0485, 0.25], ["Hf", "8f", 0, 0.3512, 0.0363], ["Co", "4c", 0, 0.7992, 0.25]], "relaxed_in": "r²SCAN", "before_relaxation": {"source": "a calculated one from the Alexandria database", "space_group": "Cmcm", "cell": {"a": 4.32, "b": 10.656, "c": 6.863}, "sites": [["Sc", "4c", 0, 0.047, 0.25], ["Hf", "8f", 0, 0.3526, 0.0358], ["Co", "4c", 0, 0.7981, 0.25]]}}, "values": {"formation_energy_eV_per_atom": -0.084, "energy_above_hull_meV_per_atom": 124, "cohesive_energy_eV_per_atom": 5.45, "band_gap_eV": 0.0, "states_at_fermi_level_per_eV_per_atom": 0.98, "unenhanced_sommerfeld_coefficient_mJ_per_K2_per_mol_of_atoms": 2.32, "density_g_per_cm3": 9.77, "volume_Å3_per_atom": 19.58, "magnetic_order": "ferromagnetic", "kind_of_order_is_decided_in_this_method": false, "net_moment_μB_per_formula_unit": 0.36, "formation_energy_with_spin_orbit_eV_per_atom": -0.093, "band_gap_with_spin_orbit_eV": 0.0, "states_at_fermi_level_with_spin_orbit_per_eV_per_atom": 0.98, "dimensions_of_bonding": 3, "is_polar": false, "nearest_neighbours_Å": {"Hf–Co": 2.52, "Sc–Co": 2.66}, "neighbours": {"Sc": "1 Co at 2.66 Å, 10 Hf (4 at 3.10, 4 at 3.35 and 2 at 3.54 Å) and 2 Sc at 3.55 Å [2 more Co at 3.44 Å]", "Hf": "3 Co (1 at 2.52 and 2 at 2.66 Å), 4 Hf (1 at 2.90, 2 at 3.09 and 1 at 3.21 Å) and 5 Sc (2 at 3.10, 2 at 3.35 and 1 at 3.54 Å)", "Co": "6 Hf (2 at 2.52 and 4 at 2.66 Å) and 1 Sc at 2.66 Å"}, "lowest_mixture_of_other_formulas": [{"formula": "HfCo", "space_group": "Pm-3m", "share_of_atoms": 0.5, "formation_energy_eV_per_atom": -0.412, "structure_is_from": "the Materials Project"}, {"formula": "ScHf5", "space_group": "P-62m", "share_of_atoms": 0.3, "formation_energy_eV_per_atom": -0.006, "structure_is_from": "the Materials Project"}, {"formula": "Sc", "share_of_atoms": 0.2}], "energy_above_that_mixture_meV_per_atom": 124}, "notes_on_the_results": {"notes": ["The magnetic order is undecided, since the lowest states are too close to rank with confidence. DFT often gives a metal weak moments that the real one lacks, so this one's may not be real."]}, "run_times": {"relaxation_and_ground_state": ["The learned potential PET-OMat, first guess at the structure, which DFT may not use (8 atoms): 8 s on 4 vCPUs (Intel Xeon).", "r²SCAN single point, 10 runs (8 atoms): from 20 s (300 k-points, light settings) to 4.0 min (300 k-points, spin-polarised, light settings) on 4 vCPUs (Intel Xeon), summing to 16 min.", "r²SCAN single point, 2 runs (8 atoms, spin-polarised): 49 s (576 k-points) and 1.7 min (300 k-points, light settings) on 16 vCPUs (Intel Xeon).", "r²SCAN relaxation, 2 runs (8 atoms): 10 s (576 k-points, 5 steps) and 30 s (240 k-points, spin-polarised, 6 steps) on 16 vCPUs.", "r²SCAN single point with band energies (8 atoms, 576 k-points, bands at 235 k-points, spin-polarised): 92 s on 16 vCPUs (Intel Xeon).", "r²SCAN single point with density of states (8 atoms, 144 k-points, 1,152-point k-mesh for the density of states, spin-polarised): 14 s on 16 vCPUs (AMD EPYC).", "r²SCAN+SOC single point with density of states (8 atoms, 144 k-points, 1,152-point k-mesh for the density of states): 30 s on 16 vCPUs (AMD EPYC).", "Together these used 2.5 vCPU-hours."]}}